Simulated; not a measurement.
{"formula": "Cs6Po2Se", "space_group": "Immm", "property": "electric field gradients and quadrupole couplings", "method": {"name": "r²SCAN+rVV10", "program": "dft", "known_error": "In our tests on 74 crystals, 83 quadrupole couplings of various elements lay typically 10% from the measured ones, and within 25% four times in five, though small ones can be far off."}, "notes": ["The gradients are for atoms at rest. Vzz is the tensor's principal value of largest size. A coupling is the size of eQVzz/h, for the isotope's tabulated quadrupole moment Q (Stone, IAEA, INDC(NDS)-0833, 2021). A site's number counts its element's sites in the structure's order.", "Spin–orbit coupling is left out, which can move the gradients at and beside Po. In our tests it moved some heavy elements' by next to nothing, and Bi's in Bi₂Se₃ by over half.", "We haven't compared a gradient at Po with measurement, so the known error doesn't cover it.", "The remaining notes are on the crystal's structure and ground state.", "Nearly all the compounds of Po from which the hull is built are copies of like elements' compounds, so a missing competing phase is likelier than usual.", "Without spin–orbit coupling, the gap in r²SCAN+rVV10 of a compound of Pb, Bi or Po can be far wider than the real one, as it is in PbTe and Bi₂Te₃.", "With spin–orbit coupling a gap in r²SCAN+rVV10 is usually too narrow, so it needn't be nearer the real one than the gap without."], "structure": {"cell": {"a": 6.201, "b": 8.855, "c": 18.624}, "sites": [["Cs", "4g", 0, 0.2704, 0], ["Cs", "8l", 0, 0.2387, 0.3408], ["Po", "4i", 0, 0, 0.1643], ["Se", "2c", 0.5, 0.5, 0]], "relaxed_in": "r²SCAN+rVV10", "starting_structure": "a guess, made by putting other elements into another crystal's structure, with its cell estimated from like compounds, by learned potentials and a fit to DFT's volumes"}, "values": {"sites": {"Cs1": {"Vzz_1e21_V_per_m2": 2.43, "asymmetry": 0.44, "Vzz_axis": "along c", "isotope": "133Cs", "quadrupole_coupling_size_MHz": 0.202, "highest_NQR_line_MHz": 0.042}, "Cs2": {"Vzz_1e21_V_per_m2": -2.48, "asymmetry": 0.11, "Vzz_axis": "towards a neighbouring Se", "isotope": "133Cs", "quadrupole_coupling_size_MHz": 0.206, "highest_NQR_line_MHz": 0.044}, "Po": {"Vzz_1e21_V_per_m2": -1.84, "asymmetry": 0.02}, "Se": {"Vzz_1e21_V_per_m2": 1.29, "asymmetry": 0.36}}}, "ground_state": {"method": "r²SCAN+rVV10", "program": "dft", "energy_above_hull_meV_per_atom": 30, "magnetic_order": "none"}, "run_times": {"this_property": ["r²SCAN+rVV10 single point with electric field gradients (9 atoms, 72 k-points): 55 s on 4 vCPUs (Intel Xeon)."]}}